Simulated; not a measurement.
{"formula": "AlTi4N3", "space_group": "P6_3/mmc", "property": "optical phonons", "units": {"highest phonon at Γ without LO–TO splitting": "cm⁻¹", "highest phonon at Γ with LO–TO splitting": "cm⁻¹"}, "notes": ["The starting structure is a measured one from the Crystallography Open Database, with 16 atoms in the primitive cell.", "A method without structure_from relaxed the crystal itself. Its time sums all of its runs on this crystal, with any search of magnetic orders. A method with structure_from starts from that ground state, whose runs its time leaves out, and so does one with relaxed_again_from, which then relaxes the crystal by its own method. Runs on elements and free atoms, which many crystals share, are mostly left out too. Machines differ, so like runs' times can differ severalfold. K-points are counted before symmetry."], "calculated": {"learned potentials": [{"method": "PET-MAD, harmonic, on a structure that the potential relaxed and DFT didn't", "program": "the learned potential PET-MAD", "relaxed_again_from": "r²SCAN", "calculation": "harmonic phonons in a learned potential", "values": {"highest phonon at Γ without LO–TO splitting": 594}, "vCPU_hours": 0.12, "longest_run": "phonopy, phonon spectrum and thermal properties from given force constants (16 atoms): 2 s on 4 vCPUs (AMD EPYC)"}, {"method": "PET-OMAD, harmonic, on a structure that the potential relaxed and DFT didn't", "program": "the learned potential PET-OMAD", "relaxed_again_from": "r²SCAN", "calculation": "harmonic phonons in a learned potential", "values": {"highest phonon at Γ without LO–TO splitting": 621}, "vCPU_hours": 0.088, "longest_run": "phonopy, phonon spectrum and thermal properties from given force constants (16 atoms): 2 s on 4 vCPUs (AMD EPYC)"}, {"method": "PET-OMat, harmonic, on a structure that the potential relaxed and DFT didn't", "program": "the learned potential PET-OMat", "relaxed_again_from": "r²SCAN", "calculation": "harmonic phonons in a learned potential", "values": {"highest phonon at Γ without LO–TO splitting": 573}, "vCPU_hours": 0.09, "longest_run": "phonopy, phonon spectrum and thermal properties from given force constants (16 atoms): 2 s on 4 vCPUs (AMD EPYC)"}], "the local density approximation": [{"method": "LDA", "program": "our DFT code", "structure_from": "LDA", "calculation": "lattice dynamics at Γ", "qualified_as": {"highest phonon at Γ with LO–TO splitting": "the same as without the splitting, since it is a metal in LDA"}, "values": {"highest phonon at Γ without LO–TO splitting": 639, "highest phonon at Γ with LO–TO splitting": 639}, "vCPU_hours": 0.61, "longest_run": "Our DFT code, LDA DFPT Γ-point phonons with their ground state (16 atoms, 867 k-points): 2.3 min on 16 vCPUs (AMD EPYC)"}], "GGAs": [{"method": "AM05", "program": "VASP 6.6.1", "structure_from": "AM05", "calculation": "lattice dynamics at Γ", "qualified_as": {"highest phonon at Γ with LO–TO splitting": "the same as without the splitting, since it is a metal in AM05"}, "values": {"highest phonon at Γ without LO–TO splitting": 622, "highest phonon at Γ with LO–TO splitting": 622}}, {"method": "BLYP", "program": "our DFT code", "structure_from": "BLYP", "calculation": "lattice dynamics at Γ", "qualified_as": {"highest phonon at Γ with LO–TO splitting": "the same as without the splitting, since it is a metal in BLYP"}, "values": {"highest phonon at Γ without LO–TO splitting": 569, "highest phonon at Γ with LO–TO splitting": 569}, "vCPU_hours": 1.7, "longest_run": "Our DFT code, BLYP DFPT Γ-point phonons with their ground state (16 atoms, 768 k-points): 6.2 min on 16 vCPUs (AMD EPYC)"}, {"method": "PBE", "program": "our DFT code", "structure_from": "PBE", "calculation": "lattice dynamics at Γ", "qualified_as": {"highest phonon at Γ with LO–TO splitting": "the same as without the splitting, since it is a metal in PBE"}, "values": {"highest phonon at Γ without LO–TO splitting": 595, "highest phonon at Γ with LO–TO splitting": 595}, "vCPU_hours": 1.2, "longest_run": "Our DFT code, PBE DFPT Γ-point phonons with their ground state (16 atoms, 867 k-points): 4.5 min on 16 vCPUs (AMD EPYC)"}, {"method": "PBEsol", "program": "our DFT code", "structure_from": "PBEsol", "calculation": "lattice dynamics at Γ", "qualified_as": {"highest phonon at Γ with LO–TO splitting": "the same as without the splitting, since it is a metal in PBEsol"}, "values": {"highest phonon at Γ without LO–TO splitting": 621, "highest phonon at Γ with LO–TO splitting": 621}, "vCPU_hours": 0.68, "longest_run": "Our DFT code, PBEsol DFPT Γ-point phonons with their ground state (16 atoms, 867 k-points): 2.5 min on 16 vCPUs (AMD EPYC)"}, {"method": "PBEsol, harmonic, on the crystal relaxed again in that", "program": "our DFT code", "relaxed_again_from": "r²SCAN", "calculation": "harmonic phonons", "values": {"highest phonon at Γ without LO–TO splitting": 620}, "vCPU_hours": 125, "longest_run": "Our DFT code, PBEsol single point (32 atoms, 1,536 k-points): 38 min on 16 vCPUs (Intel Xeon)"}, {"method": "revPBE", "program": "our DFT code", "structure_from": "revPBE", "calculation": "lattice dynamics at Γ", "qualified_as": {"highest phonon at Γ with LO–TO splitting": "the same as without the splitting, since it is a metal in revPBE"}, "values": {"highest phonon at Γ without LO–TO splitting": 584, "highest phonon at Γ with LO–TO splitting": 584}, "vCPU_hours": 0.82, "longest_run": "Our DFT code, revPBE DFPT Γ-point phonons with their ground state (16 atoms, 768 k-points): 3.1 min on 16 vCPUs (AMD EPYC)"}, {"method": "RPBE", "program": "our DFT code", "structure_from": "RPBE", "calculation": "lattice dynamics at Γ", "qualified_as": {"highest phonon at Γ with LO–TO splitting": "the same as without the splitting, since it is a metal in RPBE"}, "values": {"highest phonon at Γ without LO–TO splitting": 579, "highest phonon at Γ with LO–TO splitting": 579}, "vCPU_hours": 1.6, "longest_run": "Our DFT code, RPBE DFPT Γ-point phonons with their ground state (16 atoms, 768 k-points): 5.9 min on 16 vCPUs (Intel Xeon)"}], "GGAs with dispersion forces": [{"method": "BEEF-vdW", "program": "VASP 6.6.1", "structure_from": "BEEF-vdW", "calculation": "lattice dynamics at Γ", "qualified_as": {"highest phonon at Γ with LO–TO splitting": "the same as without the splitting, since it is a metal in BEEF-vdW"}, "values": {"highest phonon at Γ without LO–TO splitting": 591, "highest phonon at Γ with LO–TO splitting": 591}}, {"method": "optB86b-vdW", "program": "VASP 6.6.1", "structure_from": "optB86b-vdW", "calculation": "lattice dynamics at Γ", "qualified_as": {"highest phonon at Γ with LO–TO splitting": "the same as without the splitting, since it is a metal in optB86b-vdW"}, "values": {"highest phonon at Γ without LO–TO splitting": 613, "highest phonon at Γ with LO–TO splitting": 613}}, {"method": "optB88-vdW", "program": "VASP 6.6.1", "structure_from": "optB88-vdW", "calculation": "lattice dynamics at Γ", "qualified_as": {"highest phonon at Γ with LO–TO splitting": "the same as without the splitting, since it is a metal in optB88-vdW"}, "values": {"highest phonon at Γ without LO–TO splitting": 602, "highest phonon at Γ with LO–TO splitting": 602}}, {"method": "PBE+D3", "program": "our DFT code", "structure_from": "PBE+D3", "calculation": "lattice dynamics at Γ", "qualified_as": {"highest phonon at Γ with LO–TO splitting": "the same as without the splitting, since it is a metal in PBE+D3"}, "values": {"highest phonon at Γ without LO–TO splitting": 625, "highest phonon at Γ with LO–TO splitting": 625}, "vCPU_hours": 1.3, "longest_run": "Our DFT code, PBE+D3 DFPT Γ-point phonons with their ground state (16 atoms, 867 k-points): 4.8 min on 16 vCPUs (Intel Xeon)"}, {"method": "rev-vdW-DF2", "program": "VASP 6.6.1", "structure_from": "rev-vdW-DF2", "calculation": "lattice dynamics at Γ", "qualified_as": {"highest phonon at Γ with LO–TO splitting": "the same as without the splitting, since it is a metal in rev-vdW-DF2"}, "values": {"highest phonon at Γ without LO–TO splitting": 611, "highest phonon at Γ with LO–TO splitting": 611}}, {"method": "revPBE+D3", "program": "our DFT code", "structure_from": "revPBE+D3", "calculation": "lattice dynamics at Γ", "qualified_as": {"highest phonon at Γ with LO–TO splitting": "the same as without the splitting, since it is a metal in revPBE+D3"}, "values": {"highest phonon at Γ without LO–TO splitting": 642, "highest phonon at Γ with LO–TO splitting": 642}, "vCPU_hours": 1.4, "longest_run": "Our DFT code, revPBE+D3 DFPT Γ-point phonons with their ground state (16 atoms, 867 k-points): 5.1 min on 16 vCPUs (Intel Xeon)"}, {"method": "rVV10", "program": "VASP 6.6.1", "structure_from": "rVV10", "calculation": "lattice dynamics at Γ", "qualified_as": {"highest phonon at Γ with LO–TO splitting": "the same as without the splitting, since it is a metal in rVV10"}, "values": {"highest phonon at Γ without LO–TO splitting": 587, "highest phonon at Γ with LO–TO splitting": 587}}, {"method": "vdW-DF-cx", "program": "VASP 6.6.1", "structure_from": "vdW-DF-cx", "calculation": "lattice dynamics at Γ", "qualified_as": {"highest phonon at Γ with LO–TO splitting": "the same as without the splitting, since it is a metal in vdW-DF-cx"}, "values": {"highest phonon at Γ without LO–TO splitting": 619, "highest phonon at Γ with LO–TO splitting": 619}}, {"method": "vdW-DF2", "program": "VASP 6.6.1", "structure_from": "vdW-DF2", "calculation": "lattice dynamics at Γ", "qualified_as": {"highest phonon at Γ with LO–TO splitting": "the same as without the splitting, since it is a metal in vdW-DF2"}, "values": {"highest phonon at Γ without LO–TO splitting": 557, "highest phonon at Γ with LO–TO splitting": 557}}, {"method": "vdW-DF3-opt2", "program": "VASP 6.6.1", "structure_from": "vdW-DF3-opt2", "calculation": "lattice dynamics at Γ", "qualified_as": {"highest phonon at Γ with LO–TO splitting": "the same as without the splitting, since it is a metal in vdW-DF3-opt2"}, "values": {"highest phonon at Γ without LO–TO splitting": 614, "highest phonon at Γ with LO–TO splitting": 614}}], "meta-GGAs": [{"method": "LAK", "program": "VASP 6.6.1", "structure_from": "LAK", "calculation": "lattice dynamics at Γ", "qualified_as": {"highest phonon at Γ with LO–TO splitting": "the same as without the splitting, since it is a metal in LAK"}, "values": {"highest phonon at Γ without LO–TO splitting": 602, "highest phonon at Γ with LO–TO splitting": 602}}, {"method": "MS2", "program": "VASP 6.6.1", "structure_from": "MS2", "calculation": "lattice dynamics at Γ", "qualified_as": {"highest phonon at Γ with LO–TO splitting": "the same as without the splitting, since it is a metal in MS2"}, "values": {"highest phonon at Γ without LO–TO splitting": 614, "highest phonon at Γ with LO–TO splitting": 614}}, {"method": "OFR2", "program": "VASP 6.6.1", "structure_from": "OFR2", "calculation": "lattice dynamics at Γ", "qualified_as": {"highest phonon at Γ with LO–TO splitting": "the same as without the splitting, since it is a metal in OFR2"}, "values": {"highest phonon at Γ without LO–TO splitting": 614, "highest phonon at Γ with LO–TO splitting": 614}}, {"method": "revTPSS", "program": "VASP 6.6.1", "structure_from": "revTPSS", "calculation": "lattice dynamics at Γ", "qualified_as": {"highest phonon at Γ with LO–TO splitting": "the same as without the splitting, since it is a metal in revTPSS"}, "values": {"highest phonon at Γ without LO–TO splitting": 614, "highest phonon at Γ with LO–TO splitting": 614}}, {"method": "r²SCAN", "program": "our DFT code", "structure_from": "r²SCAN", "calculation": "lattice dynamics at Γ", "qualified_as": {"highest phonon at Γ with LO–TO splitting": "the same as without the splitting, since it is a metal in r²SCAN"}, "values": {"highest phonon at Γ without LO–TO splitting": 613, "highest phonon at Γ with LO–TO splitting": 613}, "vCPU_hours": 2.7, "longest_run": "Our DFT code, r²SCAN DFPT Γ-point phonons with their ground state (16 atoms, 867 k-points): 10 min on 16 vCPUs (AMD EPYC)"}, {"method": "r²SCAN+D3", "program": "our DFT code", "structure_from": "r²SCAN+D3", "calculation": "lattice dynamics at Γ", "qualified_as": {"highest phonon at Γ with LO–TO splitting": "the same as without the splitting, since it is a metal in r²SCAN+D3"}, "values": {"highest phonon at Γ without LO–TO splitting": 626, "highest phonon at Γ with LO–TO splitting": 626}, "vCPU_hours": 4.5, "longest_run": "Our DFT code, r²SCAN+D3 DFPT Γ-point phonons with their ground state (16 atoms, 867 k-points): 17 min on 16 vCPUs (Intel Xeon)"}, {"method": "r²SCAN+D4", "program": "our DFT code", "structure_from": "r²SCAN+D4", "calculation": "lattice dynamics at Γ", "qualified_as": {"highest phonon at Γ with LO–TO splitting": "the same as without the splitting, since it is a metal in r²SCAN+D4"}, "values": {"highest phonon at Γ without LO–TO splitting": 620, "highest phonon at Γ with LO–TO splitting": 620}, "vCPU_hours": 0.63, "longest_run": "Our DFT code, r²SCAN+D4 finite-difference Γ-point phonons with their ground state (16 atoms, 867 k-points): 2.4 min on 16 vCPUs (AMD EPYC)"}, {"method": "r²SCAN+rVV10", "program": "our DFT code", "structure_from": "r²SCAN+rVV10", "calculation": "lattice dynamics at Γ", "qualified_as": {"highest phonon at Γ with LO–TO splitting": "the same as without the splitting, since it is a metal in r²SCAN+rVV10"}, "values": {"highest phonon at Γ without LO–TO splitting": 620, "highest phonon at Γ with LO–TO splitting": 620}, "vCPU_hours": 0.9, "longest_run": "Our DFT code, r²SCAN+rVV10 finite-difference Γ-point phonons with their ground state (16 atoms, 867 k-points): 3.4 min on 16 vCPUs (AMD EPYC)"}, {"method": "r²SCAN, harmonic", "program": "our DFT code", "structure_from": "r²SCAN", "calculation": "harmonic phonons", "qualified_as": {"highest phonon at Γ with LO–TO splitting": "the same as without the splitting, since it is a metal in r²SCAN"}, "values": {"highest phonon at Γ without LO–TO splitting": 612, "highest phonon at Γ with LO–TO splitting": 612}, "vCPU_hours": 375, "longest_run": "Our DFT code, r²SCAN single point (32 atoms, 1,536 k-points): 2.2 h on 16 vCPUs (Intel Xeon)"}, {"method": "r²SCAN-L", "program": "VASP 6.6.1", "structure_from": "r²SCAN-L", "calculation": "lattice dynamics at Γ", "qualified_as": {"highest phonon at Γ with LO–TO splitting": "the same as without the splitting, since it is a metal in r²SCAN-L"}, "values": {"highest phonon at Γ without LO–TO splitting": 605, "highest phonon at Γ with LO–TO splitting": 605}}, {"method": "SCAN", "program": "VASP 6.6.1", "structure_from": "SCAN", "calculation": "lattice dynamics at Γ", "qualified_as": {"highest phonon at Γ with LO–TO splitting": "the same as without the splitting, since it is a metal in SCAN"}, "values": {"highest phonon at Γ without LO–TO splitting": 614, "highest phonon at Γ with LO–TO splitting": 614}}]}, "without_a_value": [{"methods": ["lattice dynamics at Γ, on HSE06 in our DFT code"], "why": "It gave no result. It was stopped before it finished. "}, {"methods": ["lattice dynamics at Γ, on HSE06+D3 in our DFT code"], "why": "It gave no result. It was stopped before it finished. "}, {"methods": ["lattice dynamics at Γ, on HSEsol in our DFT code"], "why": "It gave no result. It was stopped before it finished. "}, {"methods": ["lattice dynamics at Γ, on PBE0 in our DFT code"], "why": "It gave no result. It was stopped before it finished. "}, {"methods": ["lattice dynamics at Γ, on B3LYP in our DFT code"], "why": "It gave no result. It was stopped before it finished. "}, {"methods": ["lattice dynamics at Γ, on r²SCANh in our DFT code"], "why": "It gave no result. It was stopped before it finished. "}, {"methods": ["lattice dynamics at Γ, on r²SCAN0 in our DFT code"], "why": "It gave no result. It was stopped before it finished. "}, {"methods": ["the dielectric response, on r²SCAN in our DFT code"], "why": "Our set-up doesn't run it: A permittivity needs an insulator, and this crystal has no gap, or almost none. That goes by its ground state in r²SCAN, and not by the real crystal."}, {"methods": ["the dielectric response, on HSE06 in our DFT code"], "why": "Our set-up doesn't run it: A permittivity needs an insulator, and this crystal has no gap, or almost none. That goes by its ground state in HSE06, and not by the real crystal."}, {"methods": ["the dielectric response, on HSE06+D3 in our DFT code"], "why": "Our set-up doesn't run it: A permittivity needs an insulator, and this crystal has no gap, or almost none. That goes by its ground state in HSE06+D3, and not by the real crystal."}, {"methods": ["the dielectric response, on HSEsol in our DFT code"], "why": "Our set-up doesn't run it: A permittivity needs an insulator, and this crystal has no gap, or almost none. That goes by its ground state in HSEsol, and not by the real crystal."}, {"methods": ["the dielectric response, on PBE0 in our DFT code"], "why": "Our set-up doesn't run it: A permittivity needs an insulator, and this crystal has no gap, or almost none. That goes by its ground state in PBE0, and not by the real crystal."}, {"methods": ["the dielectric response, on B3LYP in our DFT code"], "why": "Our set-up doesn't run it: A permittivity needs an insulator, and this crystal has no gap, or almost none. That goes by its ground state in B3LYP, and not by the real crystal."}, {"methods": ["the dielectric response, on r²SCANh in our DFT code"], "why": "Our set-up doesn't run it: A permittivity needs an insulator, and this crystal has no gap, or almost none. That goes by its ground state in r²SCANh, and not by the real crystal."}, {"methods": ["the dielectric response, on r²SCAN0 in our DFT code"], "why": "Our set-up doesn't run it: A permittivity needs an insulator, and this crystal has no gap, or almost none. That goes by its ground state in r²SCAN0, and not by the real crystal."}, {"methods": ["the dielectric response, on LDA in our DFT code"], "why": "Our set-up doesn't run it: A permittivity needs an insulator, and this crystal has no gap, or almost none. That goes by its ground state in LDA, and not by the real crystal."}, {"methods": ["the dielectric response, on PBEsol in our DFT code"], "why": "Our set-up doesn't run it: A permittivity needs an insulator, and this crystal has no gap, or almost none. That goes by its ground state in PBEsol, and not by the real crystal."}, {"methods": ["the dielectric response, on RPBE in our DFT code"], "why": "Our set-up doesn't run it: A permittivity needs an insulator, and this crystal has no gap, or almost none. That goes by its ground state in RPBE, and not by the real crystal."}, {"methods": ["the dielectric response, on revPBE in our DFT code"], "why": "Our set-up doesn't run it: A permittivity needs an insulator, and this crystal has no gap, or almost none. That goes by its ground state in revPBE, and not by the real crystal."}, {"methods": ["the dielectric response, on BLYP in our DFT code"], "why": "Our set-up doesn't run it: A permittivity needs an insulator, and this crystal has no gap, or almost none. That goes by its ground state in BLYP, and not by the real crystal."}, {"methods": ["the dielectric response, on revPBE+D3 in our DFT code"], "why": "Our set-up doesn't run it: A permittivity needs an insulator, and this crystal has no gap, or almost none. That goes by its ground state in revPBE+D3, and not by the real crystal."}, {"methods": ["the dielectric response, on r²SCAN+rVV10 in our DFT code"], "why": "Our set-up doesn't run it: A permittivity needs an insulator, and this crystal has no gap, or almost none. That goes by its ground state in r²SCAN+rVV10, and not by the real crystal."}, {"methods": ["the dielectric response, on r²SCAN+D3 in our DFT code"], "why": "Our set-up doesn't run it: A permittivity needs an insulator, and this crystal has no gap, or almost none. That goes by its ground state in r²SCAN+D3, and not by the real crystal."}, {"methods": ["the dielectric response, on r²SCAN+D4 in our DFT code"], "why": "Our set-up doesn't run it: A permittivity needs an insulator, and this crystal has no gap, or almost none. That goes by its ground state in r²SCAN+D4, and not by the real crystal."}, {"methods": ["the dielectric response, on PBE in our DFT code"], "why": "Our set-up doesn't run it: A permittivity needs an insulator, and this crystal has no gap, or almost none. That goes by its ground state in PBE, and not by the real crystal."}, {"methods": ["the dielectric response, on PBE+D3 in our DFT code"], "why": "Our set-up doesn't run it: A permittivity needs an insulator, and this crystal has no gap, or almost none. That goes by its ground state in PBE+D3, and not by the real crystal."}]}